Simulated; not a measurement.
{"formula": "Ca3ZnGa2", "space_group": "P4/mmm", "property": "electric field gradients and quadrupole couplings", "method": {"name": "r²SCAN", "program": "dft", "known_error": "In our tests on 74 crystals, 83 quadrupole couplings of various elements lay typically 10% from the measured ones, and within 25% four times in five, though small ones can be far off."}, "notes": ["The gradients are for atoms at rest. Vzz is the tensor's principal value of largest size. A coupling is the size of eQVzz/h, for the isotope's tabulated quadrupole moment Q (Stone, IAEA, INDC(NDS)-0833, 2021). A site's number counts its element's sites in the structure's order."], "caution": "Some of these results are doubtful; see the notes after them.", "structure": {"cell": {"a": 3.638, "c": 11.033}, "sites": [["Ca", "1a", 0, 0, 0], ["Ca", "2g", 0, 0, 0.3324], ["Zn", "1d", 0.5, 0.5, 0.5], ["Ga", "2h", 0.5, 0.5, 0.1661]], "relaxed_in": "r²SCAN", "starting_structure": "a calculated one from the Alexandria database"}, "values": {"sites": {"Ca1": {"Vzz_1e21_V_per_m2": null}, "Ca2": {"Vzz_1e21_V_per_m2": null}, "Zn": {"Vzz_1e21_V_per_m2": null}, "Ga": {"Vzz_1e21_V_per_m2": -0.86, "asymmetry": 0.0, "Vzz_axis": "along c", "isotope": "69Ga", "quadrupole_coupling_size_MHz": 3.57, "highest_NQR_line_MHz": 1.78}}}, "ground_state": {"method": "r²SCAN", "program": "dft", "energy_above_hull_meV_per_atom": 54, "magnetic_order": "none"}, "notes_on_the_results": {"notes": ["In 10²¹ V/m², Vzz comes out as +0.06 (asymmetry 0.00) at Ca1, −0.25 (asymmetry 0.00) at Ca2 and +0.92 (asymmetry 0.00) at Zn. That isn't given as a value, since it changes much with the k-points.", "At Ga, a coarser mesh of k-points changes the gradient by 6%.", "By Löwdin's projections, Ga's p orbital along the axis of Vzz holds 0.86 electrons, and the two across it 0.77 each on average. These counts move charge from anions to cations, so they compare only between sites with like neighbours, and to about 0.03 electron. In our tests an imbalance of under 0.2 electron followed the gradient poorly."]}, "run_times": {"this_property": ["r²SCAN single point with electric field gradients (6 atoms, 2,560 k-points): 9 s on 16 vCPUs (AMD EPYC).", "r²SCAN single point with electric field gradients (6 atoms, 1,296 k-points): 19 s on 4 vCPUs (AMD EPYC).", "r²SCAN single point (6 atoms, 588 k-points): 15 s on 4 vCPUs (AMD EPYC).", "Together these used 4.7 vCPU-minutes."]}}